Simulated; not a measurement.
{"formula": "C14H28CdN2O12S2", "space_group": "P-1", "property": "refractive index and optical absorption", "method": {"name": "r²SCAN+rVV10 by independent particles, moved to HSE06's gap, without excitons, local fields, phonons or spin–orbit coupling", "program": "dft", "known_error": "In our tests on three crystals of molecules or rare-gas atoms the refractive index was 6 to 9% too high, partly because their relaxed cells are denser than the measured ones."}, "notes": ["Local fields, which are strong in a molecule or a molecular ion, would lower the index most along its bonds, and can halve the birefringence, though they hardly changed a carbonate's.", "The onsets rest on HSE06's gap, which is too narrow in such crystals, and leave out excitons, which lower a real edge and so take back much of that error, or reverse it. In our two tests, that gap lay 0.3 and 0.4 eV above the measured edge of absorption.", "Coordinates of k are in the reciprocal axes of the conventional cell.", "The remaining notes are on the crystal's structure and ground state.", "In a crystal of molecules, the gap in r²SCAN+rVV10 was typically 35 to 45% narrower than by G₀W₀ in our tests."], "values": {"refractive_index_at_long_wavelengths": 1.63, "electronic_permittivity": 2.66, "refractive_index_at_589_nm": 1.66, "refractive_index_at_589_nm_by_polarisation": {"at 48° from c": 1.53, "at 15° from a": 1.71, "at 47° from c": 1.72}, "birefringence_at_long_wavelengths": 0.166, "birefringence_at_589_nm": 0.187, "abbe_number": 35, "onset_of_direct_absorption_at_1_per_μm_eV": 5.42, "onset_above_band_gap_eV": 0.23, "onset_of_direct_absorption_at_10_per_μm_eV": 5.49, "direct_absorption_at_589_nm_per_μm": 0, "efficiency_of_an_ideal_solar_cell_0.5_μm_thick_by_direct_absorption_percent": 0.0}, "structure": {"cell": {"a": 6.639, "b": 8.115, "c": 10.872, "alpha": 81.67, "beta": 78.04, "gamma": 74.85}, "sites": [["N", "2i", 0.3116, 0.5967, 0.8124], ["H", "2i", 0.006, 0.5768, 0.5816], ["H", "2i", 0.0773, 0.2149, 0.6038], ["H", "2i", 0.1626, 0.6784, 0.8283], ["H", "2i", 0.1613, 0.9756, 0.3007], ["H", "2i", 0.1865, 0.6493, 0.0999], ["H", "2i", 0.2508, 0.422, 0.7096], ["H", "2i", 0.3079, 0.1541, 0.8839], ["H", "2i", 0.3198, 0.5023, 0.8872], ["H", "2i", 0.3766, 0.7425, 0.0531], ["H", "2i", 0.3938, 0.9735, 0.8333], ["H", "2i", 0.4226, 0.667, 0.8098], ["H", "2i", 0.4283, 0.256, 0.4321], ["H", "2i", 0.5156, 0.4452, 0.6759], ["H", "2i", 0.4831, 0.9571, 0.388], ["Cd", "1a", 0, 0, 0], ["C", "2i", 0.0645, 0.776, 0.4342], ["C", "2i", 0.1116, 0.6587, 0.5371], ["C", "2i", 0.1982, 0.8835, 0.3802], ["C", "2i", 0.2953, 0.6452, 0.5849], ["C", "2i", 0.349, 0.5143, 0.6928], ["C", "2i", 0.379, 0.8733, 0.4297], ["C", "2i", 0.4284, 0.754, 0.5309], ["O", "2i", 0.0882, 0.1746, 0.1242], ["O", "2i", 0.1258, 0.4558, 0.1464], ["O", "2i", 0.2223, 0.7592, 0.0664], ["O", "2i", 0.2655, 0.067, 0.8477], ["O", "2i", 0.3529, 0.295, 0.9763], ["O", "2i", 0.4003, 0.2047, 0.193], ["S", "2i", 0.2409, 0.2839, 0.1114]], "relaxed_in": "r²SCAN+rVV10", "starting_structure": "a measured one from the Crystallography Open Database"}, "ground_state": {"method": "r²SCAN+rVV10", "program": "dft", "energy_above_hull_meV_per_atom": 122, "magnetic_order": "none"}, "notes_on_the_results": {"notes": ["Every transition is moved up by 0.78 eV, which makes the least direct gap 5.21 eV, as in HSE06. The band gap in HSE06 is 5.19 eV, and without phonons nothing is absorbed between the two.", "The transition across r²SCAN+rVV10's least direct gap, at the zone-boundary point k = (0, 0, 0.5), is forbidden or nearly so: its Kane energy 2|p|²/m is under 0.01 eV. The first transition at that point whose mean Kane energy is 1 eV or more lies 0.31 eV higher.", "Some polarisation reaches 1 per μm at 5.34 eV, and at 5.87 eV all of them do, a spread of 0.53 eV. The first polarisation lies at 51° from a and the last at 47° from c, 71° apart.", "Up to 12 eV, the mean ε₂, smoothed by 0.1 eV, has a peak of 4.8 at 6.0 eV."]}, "run_times": {"this_property": ["HSE06 single point with band energies (59 atoms, 12 k-points, bands at 7 k-points): 43 s on 16 vCPUs (Intel Xeon).", "r²SCAN+rVV10 single point with independent-particle optics (59 atoms, 32 k-points, 236 bands, k·p interpolation between the k-points): 55 s on 16 vCPUs (Intel Xeon).", "r²SCAN+rVV10 single point with independent-particle optics (59 atoms, 32 k-points, 1 k-point for the optics, 88 empty bands): 36 s on 16 vCPUs (Intel Xeon).", "Together these used 36 vCPU-minutes."]}}